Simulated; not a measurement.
{"formula": "UNCl", "space_group": "P4/nmm", "property": "infrared spectrum", "method": {"name": "r²SCAN+U (U = 1 eV on uranium), from the harmonic vibrations at Γ and the Born charges, with those charges from Berry phases, and with the electronic permittivity in PBEsol+U (U = 4 eV on uranium)", "program": "dft", "known_error": "In our tests of r²SCAN on 200 measured infrared and Raman lines of 41 crystals, half of the frequencies were within 1.6% and nine in ten within 7%, soft ones worst, but no intensity was compared with a measurement; none of those tests was on a magnet or was in r²SCAN+U."}, "notes": ["By symmetry, the optical modes are 2A1g + B1g + 3Eg, seen in Raman spectra alone; and 2A2u + 2Eu, seen in infrared spectra alone.", "Only a few kinds of bond are examined in naming a mode's motion, so it may also stretch others.", "The magnetic order has less symmetry than the atoms, and the modes are averaged over its domains, so any splitting that it causes is left out.", "The lines are at their harmonic, transverse frequencies. Stability away from Γ wasn't calculated. Intensities are areas, averaged over directions and for a mole of the formula as it's written. A relative one has the largest as 100, and is null where symmetry forbids the line. Brackets give the direction of the field that is absorbed. Only the main shares of the kinetic energy are given.", "The values leave out spin–orbit coupling.", "The remaining notes are on the crystal's structure and ground state.", "A partly filled 5f shell has several states in r²SCAN, and a calculation can end in one that is up to 0.1 eV per atom above the lowest, with another gap and another ranking of the magnetic orders. In our tests against measurement, r²SCAN bound U₂N₃ too strongly, by 0.12 to 0.15 eV per atom, though it had UN's formation energy right.", "The ground state's moments on uranium are the spins alone, without the orbital moments that spin–orbit coupling brings. The real moments on uranium, and their order, may be quite different, or they may vanish.", "r²SCAN puts the filled 5f levels of uranium too high and the empty ones too low, so the real gap may be much wider than r²SCAN's, as it was by 1.5 to 2 eV in our tests of three dioxides.", "r²SCAN can choose the wrong magnetic order, or give one to a crystal that really has none."], "caution": "The crystal's structure or ground state is in some doubt; see the notes after the results.", "structure": {"origin_choice": 2, "cell": {"a": 3.971, "c": 6.904}, "sites": [["U", "2c", 0.25, 0.25, 0.165], ["N", "2a", 0.75, 0.25, 0], ["Cl", "2c", 0.25, 0.25, 0.628]], "relaxed_in": "r²SCAN", "starting_structure": "a measured one from the Crystallography Open Database"}, "values": {"infrared_active_lines": 4, "strongest_line_cm-1": 332, "its_intensity_km_per_mol": 3127, "total_intensity_km_per_mol": 4038, "highest_polar_longitudinal_frequency_cm-1": 618, "lines": [{"frequency_cm-1": 89, "symmetry": "Eu (⊥ c)", "relative_intensity": 14, "raman_active": false, "kinetic_energy": "Cl 86%"}, {"frequency_cm-1": 101, "symmetry": "Eg", "relative_intensity": null, "raman_active": true, "kinetic_energy": "U 100%"}, {"frequency_cm-1": 158, "symmetry": "A2u (∥ c)", "relative_intensity": 5, "raman_active": false, "kinetic_energy": "Cl 86%"}, {"frequency_cm-1": 171, "symmetry": "A1g", "relative_intensity": null, "raman_active": true, "kinetic_energy": "U 88%"}, {"frequency_cm-1": 178, "symmetry": "Eg", "relative_intensity": null, "raman_active": true, "kinetic_energy": "Cl 100%"}, {"frequency_cm-1": 222, "symmetry": "A1g", "relative_intensity": null, "raman_active": true, "kinetic_energy": "Cl 88%"}, {"frequency_cm-1": 332, "symmetry": "Eu (⊥ c)", "relative_intensity": 100, "raman_active": false, "kinetic_energy": "N 95%", "motion": "stretches U–N"}, {"frequency_cm-1": 340, "symmetry": "B1g", "relative_intensity": null, "raman_active": true, "kinetic_energy": "N 100%", "motion": "stretches U–N"}, {"frequency_cm-1": 516, "symmetry": "Eg", "relative_intensity": null, "raman_active": true, "kinetic_energy": "N 100%", "motion": "stretches U–N"}, {"frequency_cm-1": 569, "symmetry": "A2u (∥ c)", "relative_intensity": 11, "raman_active": false, "kinetic_energy": "N 95%", "motion": "stretches U–N"}]}, "ground_state": {"method": "r²SCAN", "program": "dft", "energy_above_hull_meV_per_atom": 0, "magnetic_order": "antiferromagnetic", "kind_of_order_is_decided_in_this_method": false}, "notes_on_the_results": {"notes": ["In r²SCAN the gap is under 0.3 eV, so the crystal was relaxed again in r²SCAN+U, with a U of 1 eV on uranium. These results are for that crystal, and the structure that is given is the one from which it began. The new cell is 0.8% larger, and its gap on the k-mesh is 0.88 eV. HSE06 gave no electronic permittivity. The electrons, or their response, did not reach self-consistency. So PBEsol stood in for HSE06, with a U of 4 eV on uranium. In our tests PBEsol+U's value was 8 to 34% above HSE06's in seven magnets, and 81% in one with a narrow gap, so it doesn't compare well with another crystal's in HSE06.", "The Born charges, as means over directions and each element's atoms, are 5.48 for U, −3.89 for N and −1.58 for Cl. A line's dipole needn't follow from the mean Born charges, since their principal values run from 3.86 to 6.28 for U and from −4.72 to −2.25 for N.", "The remaining notes are on the crystal's structure and ground state.", "The magnetic order is undecided, since a start with parallel spins from this structure ends lower.", "Relaxed from the crystal's structure, a start with parallel spins ends as low or lower, so the magnetic order is in doubt."]}, "run_times": {"this_property": ["r²SCAN+U single point, 4 runs (12 atoms, spin-polarised): from 21 s (24 k-points, light settings) to 1.7 min (48 k-points) on 4 vCPUs (Intel Xeon), summing to 3.0 min.", "r²SCAN+U single point, 2 runs (12 atoms, spin-polarised): 32 s (168 k-points) and 45 s (192 k-points) on 16 vCPUs (Intel Xeon).", "r²SCAN+U search for the lowest filling of the orbitals, 2 runs (12 atoms, 12 k-points, spin-polarised, light settings): 29 s to 2.3 min each on 4 vCPUs (Intel Xeon).", "r²SCAN+U relaxation (12 atoms, 96 k-points, spin-polarised, 7 steps): 1.9 min on 16 vCPUs (Intel Xeon).", "r²SCAN+U single point with band energies, 2 runs (12 atoms, 168 k-points, spin-polarised): 31 s (bands at 10 k-points) and 47 s (bands at 186 k-points) on 16 vCPUs (Intel Xeon).", "r²SCAN+U finite-difference Γ-point phonons with their ground state (12 atoms, 112 k-points, spin-polarised): 22 min on 16 vCPUs (Intel Xeon).", "r²SCAN+U single point with Berry-phase polarisation, 13 runs (12 atoms, 250 k-points, spin-polarised): 77 s to 5.2 min each on 16 vCPUs (Intel Xeon), summing to 40 min.", "HSE06 single point (12 atoms, 32 k-points, spin-polarised): 7.5 min on 16 vCPUs (Intel Xeon).", "HSE06 DFPT permittivity and Born charges with their ground state, stopped by an error, 2 runs (12 atoms, 32 k-points, spin-polarised): 6.2 to 9.6 min each on 32 vCPUs (Intel Xeon).", "PBEsol+U single point, 5 runs (12 atoms, spin-polarised): from 7 s (24 k-points, light settings) to 2.9 min (48 k-points) on 4 vCPUs (Intel Xeon), summing to 5.0 min.", "PBEsol+U search for the lowest filling of the orbitals, 2 runs (12 atoms, 12 k-points, spin-polarised, light settings): 15 s to 1.9 min each on 4 vCPUs (Intel Xeon).", "PBEsol+U single point with band energies, 2 runs (12 atoms, 168 k-points, spin-polarised): 16 s (bands at 22 k-points) and 27 s (bands at 113 k-points) on 16 vCPUs (Intel Xeon).", "PBEsol+U DFPT permittivity and Born charges with their ground state (12 atoms, 64 k-points, 64-point k-mesh for the field's response in a reduced basis, 256-point k-mesh for the sum of the electric susceptibility, spin-polarised): 3.9 min on 16 vCPUs (Intel Xeon).", "Together these used 30 vCPU-hours."]}}